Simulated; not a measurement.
{"formula": "Si", "space_group": "Fd-3m", "property": "relaxed structure and ground state", "method": {"name": "r²SCAN+rVV10", "program": "dft", "in_general": "The crystal is relaxed with density functional theory in a plane-wave PAW code, using r²SCAN+rVV10, with spin. That is r²SCAN, a meta-GGA functional, with the nonlocal rVV10 term for dispersion forces. DFT starts from a learned potential's guess (PET-MAD or PET-OMat) where that lies near the starting structure, and from the starting structure too where the guess goes far. A few collinear magnetic orders are tried wherever a moment survives, and the relaxation keeps the starting symmetry unless such an order lowers it. All this is at 0 K, for perfectly ordered crystals, without zero-point energy, spin–orbit coupling or a Hubbard U."}, "values": {"volume_Å3_per_atom": 20.07, "density_g_per_cm3": 2.32, "formation_energy_eV_per_atom": 0.0, "cohesive_energy_eV_per_atom": 4.82, "band_gap_eV": 0.73, "least_direct_gap_eV": 2.73, "magnetic_order": "none"}, "structure": {"origin_choice": 2, "cell": {"a": 5.436}, "sites": [["Si", "8a", 0.125, 0.125, 0.125]], "relaxed_in": "r²SCAN+rVV10", "starting_structure": "a measured one from the Crystallography Open Database", "before_relaxation": {"space_group": "Fd-3m", "origin_choice": 2, "cell": {"a": 5.431}, "sites": [["Si", "8a", 0.125, 0.125, 0.125]]}}, "measured": ["Measured at an unlisted temperature: a = 5.431 Å (Nyman et al., Journal of the American Chemical Society, 2009; COD 4104917). The relaxed volume is 0.3% larger."], "notes_on_the_results": {"notes": ["Relaxed Si: space group Fd-3m, 2 atoms in the primitive cell, 20.07 Å³ per atom, 2.32 g/cm³", "Neighbours: Si has 4 Si at 2.35 Å [tetrahedron].", "Formation energy: 0.000 eV per atom, from Si (space group Fd-3m).", "Magnetism: no moments survive from a start with parallel spins.", "Band gap (r²SCAN+rVV10): 0.73 eV, indirect, from Γ to a point near k = (0.86, 0, 0). The least direct gap is 2.73 eV, at Γ. Here k is in the reciprocal axes of the conventional cell."]}, "run_times": {"this_calculation": ["r²SCAN+rVV10 single point, 2 runs (2 atoms): 1 s (1,024 k-points) and 2 s (6×6×6 k-mesh, spin-polarised) on 4 vCPUs (Intel Xeon).", "r²SCAN+rVV10 relaxation (2 atoms, 432 k-points, 4 steps): 3 s on 4 vCPUs (Intel Xeon).", "r²SCAN+rVV10 single point with band energies, 2 runs (2 atoms, 8×8×8 k-mesh): 2 s (bands at 109 k-points) and 2 s (bands at 8 k-points) on 4 vCPUs (Intel Xeon).", "Together these used 40 vCPU-seconds."]}}